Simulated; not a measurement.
{"formula": "Y3BeCrS7", "space_group": "P6_3", "property": "magnetic ordering temperature, exchange couplings and magnons", "method": {"name": "r²SCAN linear response, with a classical Monte Carlo", "program": "The DFT code and UppASD 6.0.2"}, "notes": ["These values belong to the calculated collinear order, which may well not be the real one, and another order would have others.", "The spins are turned slightly, with all the electrons free to relax, and the energy is mapped on E = −Σ J e·e over pairs of unit vectors, so a positive J favours parallel spins.", "The model leaves out anisotropy, which can hold a collinear order against a small gain.", "The Curie–Weiss temperature is much rougher than an ordering temperature, and can have the wrong sign where couplings compete.", "A coupling's neighbours are the number of such pairs that an atom of its first site has, on average.", "With the same couplings, quantum spins S would have mean-field and Curie–Weiss temperatures (S + 1)/S times as large as these classical ones.", "The remaining notes are on the crystal's structure and ground state.", "r²SCAN can choose the wrong magnetic order, or give one to a crystal that really has none."], "caution": "Some of these results are doubtful; see the notes after them.", "structure": {"cell": {"a": 9.592, "c": 6.021}, "sites": [["Y", "6c", 0.1534, 0.3952, 0], ["Be", "2b", "1/3", "2/3", 0.4135], ["Cr", "2a", 0, 0, 0.3311], ["S", "2b", "1/3", "2/3", 0.7634], ["S", "6c", 0.0957, 0.2266, 0.5875], ["S", "6c", 0.1017, 0.5806, 0.279]], "relaxed_in": "r²SCAN", "starting_structure": "a calculated one from the Materials Project"}, "values": {"neel_temperature_K": null, "mean_field_temperature_K": 200, "curie_weiss_temperature_K": -172, "model_keeps_the_order": false, "magnon_bandwidth_meV": null, "mean_spins_with_what_they_induce_μB": {"Cr": 2.86}, "chief_couplings": [{"pair": "Cr–Cr", "distance_Å": 3.01, "neighbours": 2, "spins": "opposed", "J_meV": -24.1}, {"pair": "Cr–Cr", "distance_Å": 6.02, "neighbours": 2, "spins": "parallel", "J_meV": 1.7}, {"pair": "Cr–Cr", "distance_Å": 10.05, "neighbours": 12, "spins": "opposed", "J_meV": 0.02}]}, "ground_state": {"method": "r²SCAN", "program": "dft", "energy_above_hull_meV_per_atom": 48, "magnetic_order": "antiferromagnetic"}, "notes_on_the_results": {"notes": ["In this calculation it is an insulator.", "All of one atom's couplings add up to: Cr +51.4 meV. In such a sum each counts as positive where it favours this order. The model fades them out between 7 and 14 Å, and each sum is of the faded ones, though the chief couplings are given whole. In the model, parallel spins lie 48 meV per spin above this order, with the structure held.", "Cooled in UppASD, the model ends in a spiral or canted state, 0.09 meV per spin below this order. That gain is 0.3% of the cooled state's energy. In that state the Cr–Cr pairs at 10.05 Å that are opposed in this order have a mean cosine of +0.48, and the Cr–Cr pairs at 11.33 Å that are parallel in this order have a mean cosine of −0.48.", "In a classical Monte Carlo (UppASD) the cooled state orders at 10 K, against 200 K in mean field. Since that state isn't the collinear order that was calculated, only the mean-field figure, which is nearly the same for both, is given as a value. Its couplings of over a twentieth of the strongest join the spins only into chains. The Monte Carlo's figure then rests on what little holds the order together, and on the shape of the sample that was simulated, so it isn't given as a value. Whether and where the real crystal orders would also depend on quantum fluctuations and on the anisotropy, which is left out.", "The response is on a k-mesh of 45 points, with a smearing of 0.05 eV.", "For Cr, Mn, Fe and Ni, r²SCAN's couplings are usually too strong (judging by Alaei et al., arXiv:2504.15764). Classical spins order too low, which partly hides that in the temperature.", "The remaining notes are on the crystal's structure and ground state.", "Without a U, the gap in r²SCAN of a compound with moments on an open d shell can be several times too narrow."]}, "run_times": {"this_property": ["r²SCAN single point (24 atoms, 45 k-points, spin-polarised, light settings): 15 s on 16 vCPUs (AMD EPYC).", "r²SCAN single point with exchange couplings (24 atoms, 45 k-points, spin-polarised): 13 min on 16 vCPUs (Intel Xeon).", "UppASD, classical Heisenberg Monte Carlo temperature scan with the model's ground state (2 spins and 50 couplings per cell, supercells of some thousands of spins): 2.8 min on 2 vCPUs (AMD EPYC).", "Together these used 3.7 vCPU-hours."]}}